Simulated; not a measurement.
{"formula": "V3NiP2", "space_group": "Pm", "property": "magnetic ground state among collinear orders", "method": {"name": "r²SCAN", "program": "dft", "known_error": "On metals of V to Ni other than oxides and halides in our tests, it told rightly whether a magnet has a net moment or is an antiferromagnet in 82 of 96, made strong magnets' net moments 14% too large on average, and gave moments to 13 of 22 that have no magnetic order. Its competing phases and elements may have used any of our builds. Put on one zero, their energies agreed within 0.13 meV per atom in nine of ten, but about one magnetic run in fifty ended in another state."}, "notes": ["The moments are spins alone, and a site's is that within a sphere whose radius is about 0.4 of its atom's shortest bond.", "A label such as V2 counts that element's sites, in the structure's order.", "Plain r²SCAN's moments in the antiferromagnetic metals that we tested were about right where the measured ones are large, but 1 to 2 μB too high where those are about 2 μB or less. Plain r²SCAN also gives moments, small or large, to many metals that have no magnetic order."], "caution": "Some of these results are doubtful; see the notes after them.", "structure": {"cell": {"a": 6.127, "b": 3.312, "c": 10.676, "beta": 90.11}, "sites": [["V", "1a", 0, 0, 0], ["V", "1a", -0.0034, 0, 0.4235], ["V", "1a", 0.0839, 0, 0.7144], ["V", "1a", 0.484, 0, 0.5086], ["V", "1a", 0.505, 0, 0.926], ["V", "1a", 0.5846, 0, 0.2193], ["V", "1b", 0.3166, 0.5, 0.3438], ["V", "1b", 0.3203, 0.5, 0.0885], ["V", "1b", 0.8171, 0.5, 0.837], ["Ni", "1b", 0.4308, 0.5, 0.7185], ["Ni", "1b", 0.8233, 0.5, 0.5875], ["Ni", "1b", 0.931, 0.5, 0.2173], ["P", "1a", 0.1689, 0, 0.2157], ["P", "1a", 0.6771, 0, 0.7027], ["P", "1b", 0.1934, 0.5, 0.5554], ["P", "1b", 0.2021, 0.5, 0.877], ["P", "1b", 0.7027, 0.5, 0.0544], ["P", "1b", 0.6996, 0.5, 0.3861]], "relaxed_in": "r²SCAN", "starting_structure": "a calculated one from the Materials Project"}, "values": {"magnetic_order": "antiferromagnetic", "kind_of_order_is_decided_in_this_method": true, "net_moment_μB_per_formula_unit": 0.0, "site_moments_μB": {"V2": [0.76, -0.76], "V3": [0.81, -0.81], "V4": [0.49, -0.49], "V5": [0.07, -0.07], "V6": [0.22, -0.22]}, "list_of_orders": [{"order": "the ground state's order (spins opposed in all of the V2–V3 pairs at 3.14 Å and none of the V3–V4 pairs at 4.29 Å)", "energy_meV_per_magnetic_atom": -3.7}, {"order": "parallel spins", "energy_meV_per_magnetic_atom": 0}, {"order": "spins opposed in all of the V3–V4 pairs at 4.29 Å (0.3 μB on only half of the V)", "energy_meV_per_magnetic_atom": 2.6}]}, "ground_state": {"method": "r²SCAN", "program": "dft", "energy_above_hull_meV_per_atom": 17}, "notes_on_the_results": {"notes": ["By their coarse meshes of k-points, the list's energies can be several meV off.", "Learned potentials relaxed some other structures of this formula and put them higher, and DFT didn't calculate them, so one may still be lower.", "Spins are parallel out to 3.12 Å, and opposed in all of the V2–V3 pairs at 3.15 Å and in all of the V2–V4 pairs at 3.27 Å. That leaves out the V atoms with smaller moments. DFT often gives a metal weak moments that the real one lacks, so this one's may not be real.", "This is the lowest state found from 17 collinear starts. The list's distances and energies, per magnetic atom, are from rougher runs with fewer k-points, on the structure relaxed from parallel spins. With the two compared states relaxed and with the full k-points, this state lies 5.5 meV per magnetic atom below parallel spins. The list leaves out the state without moments, which lies at +4.3. The atoms that count as magnetic here are 1/3 of the V."]}}